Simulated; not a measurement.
{"formula": "BaCa4Se5", "space_group": "C2/m", "property": "band gap", "method": {"name": "HSE06, without phonons or spin–orbit coupling, but for the values that name the coupling", "program": "dft", "known_error": "In our tests on 150 semiconductors to which it gave 1 to 4 eV, HSE06 missed the measured gap by 0.3 eV on average, and was up to about 1 eV too narrow in ionic ones."}, "notes": ["HSE06's band edges were sought on its k-mesh, at points where the ground state's bands lie at or near their edges, and where its own levels pointed to a narrower gap. So a place that symmetry doesn't fix is usually taken from those bands, and is only rough.", "The change that spin–orbit coupling makes to the gap is from HSE06 made self-consistent with it.", "In our tests on 16 gaps under 4 eV, HSE06 with the coupling was 0.2 eV narrower than measured on average, and it can be 1 eV narrower in an ionic crystal.", "Coordinates of k are in the reciprocal axes of the conventional cell."], "values": {"band_gap_eV": 2.85, "gap_type": "indirect", "valence_top_at": "Γ", "conduction_bottom_at": "zone-boundary point k = (1, 0, 0)", "least_direct_gap_eV": 3.4, "least_direct_gap_at": "near k = (0.7, 0, −0.1)", "band_gap_with_spin_orbit_eV": 2.7, "least_direct_gap_with_spin_orbit_eV": 3.3}, "structure": {"cell": {"a": 14.204, "b": 4.271, "c": 10.528, "beta": 119.5}, "sites": [["Ba", "2a", 0, 0, 0], ["Ca", "4i", 0.2003, 0, 0.7922], ["Ca", "4i", 0.4026, 0, 0.5984], ["Se", "2c", 0, 0, 0.5], ["Se", "4i", 0.2058, 0, 0.3143], ["Se", "4i", 0.3904, 0, 0.1106]], "relaxed_in": "r²SCAN+rVV10", "starting_structure": "a calculated one from the Alexandria database"}, "ground_state": {"method": "r²SCAN+rVV10", "program": "dft", "energy_above_hull_meV_per_atom": 38, "band_gap_eV": 2.34, "magnetic_order": "none"}, "run_times": {"this_property": ["HSE06 single point with band energies, 2 runs (10 atoms, bands at 5 k-points): 27 s (24 k-points) and 33 s (36 k-points) on 16 vCPUs (AMD EPYC).", "r²SCAN+SOC single point with band energies (10 atoms, 24 k-points, with a search for the band edges over many further k-points): 13 s on 16 vCPUs (AMD EPYC).", "HSE06+SOC single point with band energies (10 atoms, 24 k-points, bands at 1 k-point): 3.8 min on 16 vCPUs (AMD EPYC).", "r²SCAN single point, 2 runs (10 atoms): 10 s (36 k-points) and 22 s (144 k-points) on 4 vCPUs (AMD EPYC).", "r²SCAN single point with band energies (10 atoms, 36 k-points, bands at 86 k-points): 16 s on 16 vCPUs (AMD EPYC).", "r²SCAN single point with band energies (10 atoms, 36 k-points, bands at 55 k-points): 27 s on 4 vCPUs (AMD EPYC).", "Together these used 89 vCPU-minutes."]}}